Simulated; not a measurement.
{"formula": "SrTe", "space_group": "Fm-3m", "property": "point defect", "of": {"defect": "interstitial Li"}, "method": {"name": "HSE06 supercell at one k-point, with the atoms held where r²SCAN+rVV10 left them after a search in PBEsol, and corrected for its size", "program": "VASP 6.6.1, with our DFT code for the band gap and the permittivities, and pydefect 0.10.1 for the correction", "known_error": "This sort of defect wasn't checked systematically, but donors' levels deeper than 0.1 eV were 0.3 eV from measured ones on average, and anion vacancies' 0.5 eV."}, "notes": ["Charges from +1 to −1 were calculated, in a supercell of 54 atoms whose images lie 14.1 Å apart. There, at one mean-value k-point, away from Γ, VASP relaxed four defect structures with PBEsol, and then, with r²SCAN+rVV10, the best at each charge that the defect held. A relaxation stops, often at its first step in the second functional, once it is predicted to gain under 4 meV more in the first or 8 meV in the second, and that gain is counted. One that runs out of steps may have up to 50 meV left. The size correction (after Kumagai and Oba) uses a static permittivity of 10.2.", "Only the nearest neighbours are listed, so longer bonds may be left out.", "The remaining notes are on the crystal's structure and ground state.", "The gap in r²SCAN+rVV10 is typically 20 to 30% too narrow, by our tests.", "With spin–orbit coupling a gap in r²SCAN+rVV10 is usually too narrow, so it needn't be nearer the real one than the gap without."], "caution": "Some of these results are doubtful; see the notes after them.", "structure": {"cell": {"a": 6.666}, "sites": [["Sr", "4a", 0, 0, 0], ["Te", "4b", 0.5, 0.5, 0.5]], "relaxed_in": "r²SCAN+rVV10", "starting_structure": "a calculated one from the Materials Project"}, "values": {"host_band_gap_eV": 2.45, "stable_charges": [1, 0], "transition_levels": [{"charges": "+1/0", "above_valence_band_eV": 2.4, "below_conduction_band_eV": 0.05, "kind": "shallow donor"}]}, "ground_state": {"method": "r²SCAN+rVV10", "program": "our DFT code", "energy_above_hull_meV_per_atom": 0, "magnetic_order": "none"}, "notes_on_the_results": {"notes": ["VASP then ran HSE06 on two of the defect's structures and on the perfect cell, with the atoms held. Those are the states that were stable in r²SCAN or might become so, and the hybrid hasn't tested any other charge. The valence-band top is the perfect cell's highest level, moved by r²SCAN's step from its k-point to the true top, and the gap of 2.4 eV is HSE06's by our DFT code. These values leave out spin–orbit coupling, which narrows the ground state's gap by 0.27 eV.", "As the Fermi level rises through the gap, the defect's charge goes from +1 to 0. (+1/0) is shallow: no deeper state of its electron was found, and a hydrogen-like model with a calculated band mass of 0.35 free-electron masses binds it by roughly 0.046 eV. No negative state was found to be stable in the gap.", "Counting from the valence-band top, the study from r²SCAN+rVV10's energies, in the same gap, has (+1/0) shallow, about 0.046 eV from the conduction-band bottom by a hydrogen-like model.", "At a charge of +1, it has 4 Te at 2.77 Å and 4 Sr at 3.12 Å.", "In HSE06 some of the charge is in a band at a charge of 0, so that state is left out.", "These further numbers aren't settled. A state at a charge of 0 isn't counted, since some of the charge is in a band. If it is counted, then by HSE06's own states, at +1 and 0, (+1/0) lies 0.14 eV inside the conduction band. The energy of so spread an electron depends on the cell. At its one k-point, the perfect crystal's lowest empty level lies 0.40 eV above the conduction-band bottom, and the electron gains up to 0.07 eV by exchange with itself.", "A shallow level's depth isn't the hybrid's own, since the model takes its mass and permittivity from the study in r²SCAN. HSE06 often makes so wide a gap too narrow, by a few tenths of an eV or, in the widest, by over 2 eV, so levels may lie further from one edge or both than is given, and one just inside the true gap may be missed."]}, "run_times": {"this_property": ["Our DFT code, r²SCAN single point, 2 runs (2 atoms): 5 s (8×8×8 k-mesh) and 6 s (5×5×5 k-mesh) on 4 vCPUs (AMD EPYC).", "Our DFT code, r²SCAN single point with band energies, 4 runs (2 atoms): from 4 s (5×5×5 k-mesh, bands at 6 k-points) to 6 s (5×5×5 k-mesh, bands at 12 k-points) on 4 vCPUs (AMD EPYC), summing to 21 s.", "Our DFT code, HSE06 single point with band energies (2 atoms, 5×5×5 k-mesh, bands at 1 k-point): 5 s on 16 vCPUs (AMD EPYC).", "Our DFT code, r²SCAN DFPT Γ-point phonons, permittivity and Born charges with their ground state (2 atoms, 6×6×6 k-mesh, further k-points of its own for the field's response): 11 s on 4 vCPUs (AMD EPYC).", "pydefect, finite-size charge corrections, 5 runs: 3 s each on 4 vCPUs (AMD EPYC), summing to 15 s.", "Its runs, timed or not, include those on the perfect crystal, and the semilocal search for the defect's structures."]}}